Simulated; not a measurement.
{"formula": "(ClO2)SbF6", "space_group": "P2/c", "property": "Mössbauer parameters", "of": {"nucleus": "121Sb"}, "method": {"name": "r²SCAN+rVV10", "program": "dft", "known_error": "In our tests its isomer shifts missed 16 measured ones by 0.5 mm/s on average, and its quadrupole couplings missed 83 measured ones of various elements, three of them Sb's, by 10% in the median."}, "notes": ["The parameters are for atoms at rest. Velocities are for the γ ray of 37.13 keV. The coupling is eQVzz, for the ground level's tabulated quadrupole moment Q of −543 mb (Stone, IAEA, INDC(NDS)-0833, 2021).", "The isomer shift is against InSb, from the density at the nucleus by a straight line that is fitted to the measured shifts of 16 sites. In our tests that line put InSb itself at +0.47 mm/s, and not at zero. How well it ranks similar crystals hasn't been tested.", "Spin–orbit coupling is left out, which can move the gradients at and beside Sb. In our tests it moved some heavy elements' by next to nothing, and Bi's in Bi₂Se₃ by over half.", "The remaining notes are on the crystal's structure and ground state.", "In a crystal of molecules, the gap in r²SCAN+rVV10 was typically 35 to 45% narrower than by G₀W₀ in our tests."], "structure": {"cell": {"a": 7.002, "b": 5.662, "c": 10.148, "beta": 136.21}, "sites": [["Sb", "2e", 0, 0.0104, 0.25], ["Cl", "2f", 0.5, 0.6258, 0.25], ["O", "4g", 0.2987, 0.4967, 0.0793], ["F", "4g", 0.2209, 0.2395, 0.7877], ["F", "4g", 0.2306, 0.2402, 0.289], ["F", "4g", 0.2237, 0.0044, 0.5136]], "relaxed_in": "r²SCAN+rVV10", "starting_structure": "a measured one from the Crystallography Open Database"}, "values": {"sites": {"Sb": {"isomer_shift_mm_per_s": 9.97, "quadrupole_coupling_mm_per_s": 1.24, "Vzz_1e21_V_per_m2": -2.83, "asymmetry": 0.01, "Vzz_axis": "towards a neighbouring F"}}}, "ground_state": {"method": "r²SCAN+rVV10", "program": "dft", "energy_above_hull_meV_per_atom": 0, "magnetic_order": "none"}, "notes_on_the_results": {"notes": ["By Löwdin's projections, Sb's valence shell holds 0.87 s and 1.46 p electrons, of which the p orbital along the axis of Vzz holds 0.49 electrons, and the two across it 0.49 each on average. These counts move charge from anions to cations, so they compare only between sites with like neighbours, and to about 0.03 electron. In our tests an imbalance of under 0.2 electron followed the gradient poorly. In a few test crystals an s electron was worth about −19 mm/s of shift, and a p electron +1.", "The remaining notes are on the crystal's structure and ground state.", "Its volume ends 6% smaller than in the measured structure from which it began. The calculation leaves out thermal and zero-point expansion."]}, "run_times": {"this_property": ["r²SCAN+rVV10 single point with electric field gradients (20 atoms, 128 k-points): 12 s on 16 vCPUs (AMD EPYC).", "r²SCAN+rVV10 single point (20 atoms, 128 k-points): 15 s on 16 vCPUs (AMD EPYC).", "Together these used 7.2 vCPU-minutes."]}}